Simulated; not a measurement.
{"formula": "CsAg5Te3", "space_group": "P4_2/mnm", "property": "effective masses", "method": {"name": "r²SCAN+rVV10 without spin–orbit coupling or phonons, as the bare bands' conductivity masses, averaged over each edge's carriers at 300 K", "program": "The DFT code and BoltzTraP2 26.3.1", "known_error": "In our tests on two lead chalcogenides, of whose gaps spin–orbit coupling takes much, masses without it were about four times the measured ones or more."}, "notes": ["A carrier's mass is the harmonic mean over directions.", "The distance to the next band is the least at one k-point, among the states within 0.1 eV of the edge.", "A density-of-states mass gives the effective density of states at 300 K, and can lie under the conductivity mass where a band isn't parabolic.", "The remaining notes are on the crystal's structure and ground state.", "The ground state's band edges weren't searched for again with spin–orbit coupling, so its gap with that may be too wide. The ground state's two gaps alone don't show whether spin–orbit coupling has inverted the bands.", "r²SCAN+rVV10 puts Cu's and Ag's filled d levels too high, so such a compound's gap is typically 0.6 to 1.1 eV too narrow, and can close."], "caution": "Some of these results are doubtful; see the notes after them.", "structure": {"cell": {"a": 14.619, "c": 4.547}, "sites": [["Cs", "4f", 0.1114, 0.1114, 0], ["Ag", "4g", 0.1802, 0.8198, 0], ["Ag", "8i", 0.0143, 0.3977, 0], ["Ag", "8i", 0.211, 0.415, 0], ["Te", "4f", 0.3998, 0.3998, 0], ["Te", "8i", 0.1765, 0.6146, 0]], "relaxed_in": "r²SCAN+rVV10", "starting_structure": "a measured one from the Crystallography Open Database"}, "values": {"electron_mass_mₑ": 0.29, "electron_masses_by_direction_mₑ": {"in the ab plane": 0.23, "along c": 0.59}, "electron_density_of_states_mass_mₑ": 0.24, "effective_density_of_conduction_states_at_300_K_per_cm3": 3e+18, "conduction_bottom_at": "Γ", "distance_to_the_next_conduction_band_eV": 0.73, "hole_mass_mₑ": 0.5, "hole_masses_by_direction_mₑ": {"in the ab plane": 4.5, "along c": 0.18}, "hole_density_of_states_mass_mₑ": 1.2, "effective_density_of_valence_states_at_300_K_per_cm3": 3.2e+19, "valence_top_at": "Γ", "distance_to_the_next_valence_band_eV": 0.0}, "ground_state": {"method": "r²SCAN+rVV10", "program": "dft", "energy_above_hull_meV_per_atom": 0, "magnetic_order": "none"}, "notes_on_the_results": {"notes": ["Spin–orbit coupling, which is left out, takes much of r²SCAN's gap, so the real masses may be far from these, and even several times lighter.", "The gap of these bands, 0.17 eV, is well under HSE06's, 0.52, so a light band's mass is probably too light."]}, "run_times": {"this_property": ["r²SCAN+rVV10 single point with band energies, 6 runs (36 atoms, 32 k-points): from 28 s (bands at 15 k-points) to 5.0 min (bands at 320 k-points) on 16 vCPUs (AMD EPYC), summing to 14 min.", "BoltzTraP2, band interpolation and Boltzmann transport (36 atoms, 10 bands, 398 irreducible k-points): 8 s on 4 vCPUs (AMD EPYC).", "Together these used 3.8 vCPU-hours."]}}